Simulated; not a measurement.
{"formula": "BiCoO(AsO4)", "space_group": "P-1", "property": "magnetic ordering temperature, exchange couplings and magnons", "method": {"name": "r²SCAN+U (U = 2.3 eV on Co) fit to collinear orders' energies, with a classical Monte Carlo", "program": "The DFT code and UppASD 6.0.2", "known_error": "On oxides and fluorides with a U it was mostly too low, and came within a quarter of the measured ordering temperature for 7 of 9 in our first test but only 1 of 11 in a second, where it gave 0.1 to 2 times the measured one, and it was far too high for a ferromagnetic iodide."}, "notes": ["The couplings are from the energies of collinear orders, with the relaxed crystal held. 22 runs were made, in cells of up to 32 atoms. The k-meshes have 24 to 48 points.", "The magnons are from linear spin-wave theory without anisotropy.", "The Curie–Weiss temperature is much rougher than an ordering temperature, and can have the wrong sign where couplings compete.", "A coupling's neighbours are the number of such pairs that an atom of its first site has, on average.", "With the same couplings, quantum spins S would have mean-field and Curie–Weiss temperatures (S + 1)/S times as large as these classical ones.", "With a U the couplings and magnons may still be too strong. Classical spins order too low, which can hide that in the temperature.", "The values leave out spin–orbit coupling.", "The remaining notes are on the crystal's structure and ground state.", "In our tests on oxides, the gap in r²SCAN with a U missed measured ones by 0.5 eV on average, and was about as often too wide as too narrow.", "With spin–orbit coupling a gap in r²SCAN+U is usually too narrow, so it needn't be nearer the real one than the gap without.", "r²SCAN+U can choose the wrong magnetic order, or give one to a crystal that really has none."], "caution": "The crystal's structure or ground state is in some doubt; see the notes after the results.", "values": {"neel_temperature_K": 11, "mean_field_temperature_K": 17, "curie_weiss_temperature_K": -16, "model_keeps_the_order": true, "magnon_bandwidth_meV": 3.1, "fastest_magnon_speed_km_per_s": 2.0, "slowest_magnon_speed_km_per_s": 0.5, "mean_spins_with_what_they_induce_μB": {"Co": 3.0}, "chief_couplings": [{"pair": "Co–Co", "distance_Å": 3.27, "neighbours": 1, "spins": "opposed", "J_meV": -0.76}, {"pair": "Co–Co", "distance_Å": 4.75, "neighbours": 1, "spins": "parallel", "J_meV": 0.15}, {"pair": "Co–Co", "distance_Å": 4.86, "neighbours": 1, "spins": "parallel", "J_meV": 0.07}, {"pair": "Co–Co", "distance_Å": 5.13, "neighbours": 1, "spins": "opposed", "J_meV": 0.12}, {"pair": "Co–Co", "distance_Å": 5.27, "neighbours": 2, "spins": "parallel", "J_meV": -0.07}, {"pair": "Co–Co", "distance_Å": 5.76, "neighbours": 1, "spins": "opposed", "J_meV": -1.38}, {"pair": "Co–Co", "distance_Å": 5.86, "neighbours": 1, "spins": "opposed", "J_meV": -1.31}, {"pair": "Co–Co", "distance_Å": 6.84, "neighbours": 2, "spins": "opposed", "J_meV": -0.41}, {"pair": "Co–Co", "distance_Å": 6.87, "neighbours": 2, "spins": "opposed", "J_meV": -0.03}, {"pair": "Co–Co", "distance_Å": 7.24, "neighbours": 2, "spins": "opposed", "J_meV": -0.02}, {"pair": "Co–Co", "distance_Å": 7.33, "neighbours": 1, "spins": "parallel", "J_meV": -0.02}]}, "structure": {"cell": {"a": 5.268, "b": 6.842, "c": 6.867, "alpha": 110.15, "beta": 108.15, "gamma": 96.37}, "sites": [["Bi", "2i", 0.0898, 0.2612, 0.0279], ["Co", "2i", 0.3346, 0.8721, 0.7293], ["As", "2i", 0.3452, 0.3163, 0.6113], ["O", "2i", 0.0854, 0.2781, 0.3715], ["O", "2i", 0.2279, 0.1579, 0.7243], ["O", "2i", 0.2687, 1.0045, 0.0453], ["O", "2i", 0.3676, 0.7443, 0.4239], ["O", "2i", 0.4267, 0.5796, 0.7904]], "relaxed_in": "r²SCAN+U (U = 2.3 eV on Co)", "starting_structure": "a calculated one from the Materials Project"}, "ground_state": {"method": "r²SCAN+U", "program": "dft", "energy_above_hull_meV_per_atom": 0, "magnetic_order": "antiferromagnetic"}, "notes_on_the_results": {"notes": ["They are fitted to E = −Σ J e·e over pairs of unit vectors, so a positive J favours parallel spins. There are 11 couplings, out to 7.3 Å, which take in those of longer bonds. The fit has no separate term for one bond within that reach. The fit misses the energies by 0.01 meV per spin, where those energies span 4.2 meV per spin.", "All of one atom's couplings add up to: Co +4.30 meV. In such a sum each counts as positive where it favours this order. In the model, parallel spins lie 4.2 meV per spin above this order, with the structure held.", "In the model this order is stable against every small turn, so no spiral, canting or other order lies lower.", "The remaining notes are on the crystal's structure and ground state.", "The ground state's band edges weren't searched for again with spin–orbit coupling, so its gap with that may be too wide."]}, "run_times": {"this_property": ["r²SCAN+U single point, 22 runs (spin-polarised): from 10 s (16 atoms, 48 k-points) to 64 s (32 atoms, 36 k-points) on 16 vCPUs, summing to 10 min.", "UppASD, classical Heisenberg Monte Carlo temperature scan with the model's ground state and spin waves (4 spins and 30 couplings per cell, supercells of some thousands of spins): 18 s on 16 vCPUs (AMD EPYC).", "Together these used 2.7 vCPU-hours."]}}